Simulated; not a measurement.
{"formula": "ZnBeTe2", "space_group": "I-42d", "property": "refractive index and optical absorption", "method": {"name": "r²SCAN+rVV10 by independent particles, moved to HSE06's gap, without excitons, local fields, phonons or spin–orbit coupling", "program": "dft", "known_error": "In our tests on 54 crystals with direct gaps over 1.2 eV, it missed the refractive index measured below the gap by 3% on average, while Abbe numbers were about a quarter too high, and absorption near the edge was often only half the measured."}, "notes": ["If p, d or f levels of Te form a band edge, spin–orbit coupling mixes them, which can brighten a weak or forbidden transition, though not one that parity forbids.", "The onsets share the error of HSE06's gap. In our tests on 150 semiconductors to which it gave 1 to 4 eV, HSE06 missed the measured gap by 0.3 eV on average, and was up to about 1 eV too narrow in ionic ones.", "The remaining notes are on the crystal's structure and ground state.", "The gap in r²SCAN+rVV10 is typically 20 to 30% too narrow, by our tests.", "With spin–orbit coupling a gap in r²SCAN+rVV10 is usually too narrow, so it needn't be nearer the real one than the gap without."], "caution": "Some of these results are doubtful; see the notes after them.", "structure": {"cell": {"a": 5.872, "c": 11.636}, "sites": [["Zn", "4a", 0, 0, 0], ["Be", "4b", 0, 0, 0.5], ["Te", "8d", 0.276, 0.25, 0.125]], "relaxed_in": "r²SCAN+rVV10", "starting_structure": "a calculated one from the Alexandria database"}, "values": {"refractive_index_at_long_wavelengths": 2.68, "electronic_permittivity": 7.19, "refractive_index_at_589_nm": 2.87, "refractive_index_at_589_nm_by_polarisation": {"across c": 2.89, "along c": 2.85}, "birefringence_at_long_wavelengths": 0.027, "birefringence_at_589_nm": 0.034, "abbe_number": 12, "onset_of_direct_absorption_at_1_per_μm_eV": 3.41, "onset_above_band_gap_eV": 0.63, "onset_of_direct_absorption_at_10_per_μm_eV": 3.72, "direct_absorption_at_589_nm_per_μm": 0, "efficiency_of_an_ideal_solar_cell_0.5_μm_thick_by_direct_absorption_percent": 1.4}, "ground_state": {"method": "r²SCAN+rVV10", "program": "dft", "energy_above_hull_meV_per_atom": 6, "magnetic_order": "none"}, "notes_on_the_results": {"notes": ["Every transition is moved up by 0.42 eV, which makes the least direct gap 2.83 eV, as in HSE06. The band gap in HSE06 is 2.78 eV, and without phonons nothing is absorbed between the two.", "The transition across r²SCAN+rVV10's least direct gap, at Γ, is forbidden or nearly so: its Kane energy 2|p|²/m is under 0.01 eV. The first transition at that point whose mean Kane energy is 1 eV or more lies 0.55 eV higher.", "Direct absorption that is under 1 per μm, but can still matter in a thick piece, begins at the least direct gap of 2.83 eV.", "The polarisations' onsets lie close together: their spread, from where one reaches 1 per μm to where all do, is 0.01 eV.", "Up to 10 eV, the mean ε₂, smoothed, has a peak of 19 at 5.4 eV.", "Sunlight (AM1.5G) offers 3.2 mA/cm² above the band gap of 2.78 eV, of which a film 500 nm thick on a mirror, with no reflection at its front, absorbs 0.6. With only the radiative loss of a perfect absorber with that gap, a film's efficiency would be 1.4%.", "Spin–orbit coupling, which is left out, narrows the least direct gap by 0.31 eV, and may move the onsets by as much. The Abbe number would be lower, with the edge so near to blue light. A solar cell's efficiency could be far from this one."]}, "run_times": {"this_property": ["HSE06 single point with band energies (8 atoms, 75 k-points, bands at 4 k-points): 16 s on 16 vCPUs (AMD EPYC).", "r²SCAN+rVV10 single point with independent-particle optics, 2 runs (8 atoms, 75 k-points): 16 s (1 k-point for the optics, 15 empty bands) and 59 s (38 empty bands) on 4 vCPUs (AMD EPYC).", "Together these used 9.3 vCPU-minutes."]}}